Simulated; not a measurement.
{"formula": "Ca2IrPt3Al4", "space_group": "P-4m2", "property": "optical response and colour of a metal", "method": {"name": "r²SCAN", "program": "dft", "known_error": "In our tests on 21 metals, its reflectance near 633 nm missed the measured one by 4 percentage points in the median, but by 19 to 28 in copper, TiN and AuAl₂, and in an earlier test by 38 in VN."}, "notes": ["The spectrum is that of independent particles, without local fields or spin–orbit coupling. The free electrons' damping isn't calculated, but taken as 0.1 eV. The transitions between bands are smeared by 0.1 eV, and their lifetimes, which would smooth peaks and dips, are left out.", "A reflectance is a flat surface's at normal incidence, and the colour is that of its mirror reflection in daylight. They and ε are means over polarisations. The film is free-standing and has that mean ε, and the sunlight is AM1.5G. The sphere is far smaller than the wavelength, and a value for a range is a mean over photon energy.", "The lowest plasmon is taken as the first energy at which ε₁ rises through zero with an ε₂ under 2, or under 5 if that zero is sharp. The strongest peak of energy loss can lie far higher. Over 8 eV ε₁ often grazes zero, so the plasmon can be many eV wide, and another zero could have counted. Its energy hasn't been tested against measurement."], "structure": {"cell": {"a": 4.232, "c": 10.285}, "sites": [["Ca", "2g", 0, 0.5, 0.2408], ["Ir", "1a", 0, 0, 0], ["Pt", "1b", 0.5, 0.5, 0], ["Pt", "2g", 0, 0.5, 0.6334], ["Al", "1c", 0.5, 0.5, 0.5], ["Al", "1d", 0, 0, 0.5], ["Al", "2g", 0, 0.5, 0.8756]], "relaxed_in": "r²SCAN", "starting_structure": "a calculated one from the Alexandria database"}, "values": {"unscreened_plasma_energy_of_free_electrons_eV": 4.33, "least_unscreened_plasma_energy_over_polarisations_eV": 3.76, "polarisation_of_plasmon_and_onset": "across c", "lowest_plasmon_eV": 15.11, "interband_onset_eV": null, "reflectance_percent": {"450 nm": 59, "550 nm": 60, "633 nm": 63, "650 nm": 63}, "permittivity_at_633_nm": {"ε1": -7.0, "ε2": 16}, "interband_ε2": {"0.5 eV": 71, "0.75 eV": 61, "1 eV": 40, "1.25 eV": 32, "1.5 eV": 28, "2 eV": 16, "3 eV": 7.4, "5 eV": 5.5}, "plasmonic_quality_−ε1/ε2_at_633_nm": 0.43, "colour_CIELAB": {"L*": 82, "a*": 1, "b*": 2, "C*": 2}, "sunlight_absorbed_by_an_opaque_piece_percent": 35, "daylight_through_a_10_nm_film_percent": 28, "width_of_hyperbolic_range_eV": 0.0, "absorption_of_a_small_sphere_in_water_um2_per_um3": {"400 to 700 nm": 23, "700 to 1350 nm": 4.7}, "mean_interband_ε2_from_800_to_2500_nm": 45}, "ground_state": {"method": "r²SCAN", "program": "dft", "energy_above_hull_meV_per_atom": 10, "magnetic_order": "none"}, "notes_on_the_results": {"notes": ["The free electrons' plasma energy is 4.33 eV (4.6 across c and 3.8 along c). The plasmon is given for light polarised across c, where the crystal conducts best. That polarisation's ε₁ first rises through zero at 4.84 eV, but with an ε₂ of 4.4 that is too damped to count as a plasmon. With such a loss a zero counts only if its width is under a fifth of its energy, and this one's width is 1.75 eV. The lowest zero that is sharp, or has little loss, is the plasmon at 15.11 eV.", "For light polarised across c, the ε₂ of the transitions between bands is already over 1 at 0.3 eV, the lowest energy that is looked at, so no onset is given. A clear window, in which it stays under 1 just above the plasmon, is looked for only where the plasmon lies under 5 eV.", "At 633 nm, by axis, ε is −3.4 + 19i across c and −14 + 11i along c. Depending on the polarisation, it reflects 57% across c and 75% along c, a contrast of 18 points.", "The absorption of a small sphere of it in water has no strong, clear peak between 0.5 and 5 eV, but rises to 66 μm² per μm³ by 5 eV. The sphere's plasmon needs ε₁ near −3.5 and a small ε₂.", "From 3.52 eV to 4.55 eV, ε₁ is negative for one polarisation and positive for another, and that is the widest of several such stretches. But to count as hyperbolic it has to be larger in size than ε₂ in both, and no such range is 0.05 eV wide. Within that stretch it comes nearest at 3.76 eV, where ε is −2.9 + 7.4i across c and 1.5 + 5.6i along c."]}, "run_times": {"this_property": ["r²SCAN single point with independent-particle optics (10 atoms, 300 k-points, 75-point k-mesh for the optics, 139 bands, k·p interpolation between the k-points): 76 s on 4 vCPUs (AMD EPYC)."]}}